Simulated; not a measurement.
{"formula": "Ag5GaAl6", "space_group": "C2/m", "property": "optical response and colour of a metal", "method": {"name": "r²SCAN", "program": "dft", "known_error": "In our tests on 21 metals, its reflectance near 633 nm missed the measured one by 4 percentage points in the median, but by 19 to 28 in copper, TiN and AuAl₂, and in an earlier test by 38 in VN."}, "notes": ["The spectrum is that of independent particles, without local fields or spin–orbit coupling. The free electrons' damping isn't calculated, but taken as 0.1 eV. The transitions between bands are smeared by 0.1 eV, and their lifetimes, which would smooth peaks and dips, are left out.", "A reflectance is a flat surface's at normal incidence, and the colour is that of its mirror reflection in daylight. They and ε are means over polarisations. The film is free-standing and has that mean ε, and the sunlight is AM1.5G. The sphere is far smaller than the wavelength, and a value for a range is a mean over photon energy.", "r²SCAN puts the filled d bands of Ag too high, so any transitions from them begin too low, in a true metal by some tenths of an eV.", "The lowest plasmon is taken as the first energy at which ε₁ rises through zero with an ε₂ under 2, or under 5 if that zero is sharp. The strongest peak of energy loss can lie far higher. Over 8 eV ε₁ often grazes zero, so the plasmon can be many eV wide, and another zero could have counted. Its energy hasn't been tested against measurement."], "values": {"unscreened_plasma_energy_of_free_electrons_eV": 6.64, "least_unscreened_plasma_energy_over_polarisations_eV": 5.66, "polarisation_of_plasmon_and_onset": "in the direction in which the crystal conducts best", "lowest_plasmon_eV": 13.23, "interband_onset_eV": null, "reflectance_percent": {"450 nm": 73, "550 nm": 73, "633 nm": 78, "650 nm": 78}, "permittivity_at_633_nm": {"ε1": -21, "ε2": 20}, "interband_ε2": {"0.5 eV": 150, "0.75 eV": 85, "1 eV": 51, "1.25 eV": 37, "1.5 eV": 29, "2 eV": 19, "3 eV": 12, "5 eV": 3.1}, "plasmonic_quality_−ε1/ε2_at_633_nm": 1.0, "colour_CIELAB": {"L*": 89, "a*": 3, "b*": 0, "C*": 4}, "sunlight_absorbed_by_an_opaque_piece_percent": 21, "daylight_through_a_10_nm_film_percent": 19, "width_of_hyperbolic_range_eV": 0.0, "absorption_of_a_small_sphere_in_water_um2_per_um3": {"400 to 700 nm": 9.6, "700 to 1350 nm": 2.1}, "mean_interband_ε2_from_800_to_2500_nm": 64}, "structure": {"cell": {"a": 5.137, "b": 8.825, "c": 8.923, "beta": 101.29}, "sites": [["Ag", "2a", 0, 0, 0], ["Ag", "4g", 0, 0.3332, 0], ["Ag", "4h", 0, 0.1668, 0.5], ["Ga", "2d", 0, 0.5, 0.5], ["Al", "4i", 0.2459, 0, 0.7503], ["Al", "8j", 0.2487, 0.1678, 0.2497]], "relaxed_in": "r²SCAN", "starting_structure": "a calculated one from the Alexandria database"}, "ground_state": {"method": "r²SCAN", "program": "dft", "energy_above_hull_meV_per_atom": 42, "magnetic_order": "none"}, "notes_on_the_results": {"notes": ["The free electrons' plasma energy is 6.64 eV (7.2 along a, 7.0 along b and 5.7 perpendicular to the ab plane). The plasmon is given for light polarised in the direction in which the crystal conducts best. With the transitions between bands, the lowest plasmon lies at 13.23 eV, where that polarisation's ε₁ rises through zero and ε₂, with the free electrons' part, is 0.93.", "For light polarised in the direction in which the crystal conducts best, the ε₂ of the transitions between bands is already over 1 at 0.3 eV, the lowest energy that is looked at, so no onset is given. A clear window, in which it stays under 1 just above the plasmon, is looked for only where the plasmon lies under 5 eV.", "At 633 nm, by axis, ε is −26 + 15i along a, −26 + 15i along b and −10 + 30i perpendicular to the ab plane. Depending on the polarisation, the reflectance runs from 67 to 83%, a contrast of 16 points.", "The absorption of a small sphere of it in water has no strong, clear peak between 0.5 and 5 eV, but rises to 134 μm² per μm³ by 5 eV. The sphere's plasmon needs ε₁ near −3.5 and a small ε₂."]}, "run_times": {"this_property": ["r²SCAN single point with independent-particle optics (12 atoms, 300 k-points, 127 bands, k·p interpolation between the k-points): 51 s on 16 vCPUs (AMD EPYC)."]}}